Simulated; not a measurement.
{"formula": "Tl3Sc3PaSe8", "space_group": "R-3m", "property": "relaxed structure and formation energy", "method": {"name": "r²SCAN+rVV10", "program": "dft", "known_error": "On compounds of Pa to Cm in our tests, with or without rVV10, it missed over 50 measured formation enthalpies by 0.07 to 0.08 eV per atom and 147 volumes by 2.2% on average. Its competing phases and elements may have used any of our builds. Put on one zero, their energies agreed within 0.13 meV per atom in nine of ten, but about one magnetic run in fifty ended in another state."}, "notes": ["A learned potential took the relaxation's first steps, and DFT finished it. No distortion of lower symmetry was looked for, except any that an order of spins or orbitals brings, so the crystal may be unstable against one.", "The values with spin–orbit coupling rest on a further run, with no atom moved and the spins started along c. All the others leave it out. With Pa to Cm we haven't tested the coupling's effect on the formation energy against measurement, and it can differ much between functionals and between programs.", "The hull is built from a list of measured and predicted phases of these elements, in the same method. Most of those were relaxed by a learned potential and then loosely by DFT, which in a few left the potential's cell as it was.", "In our tests the cohesive energies of 22 transition metals missed by 0.4 eV per atom on average, and a compound carries its elements' errors in proportion.", "In our tests the cohesive energies of Th to Cm missed by up to 1 eV per atom.", "Without spin–orbit coupling, which lowers free atoms of Tl, Pb, Bi and Po, the cohesive energy is too high.", "A label such as Se1 counts that element's sites, in the structure's order.", "Our list of phases has no other structure of this formula, so none was compared.", "Few compounds of Pa have been made, so a missing competing phase is likelier than usual.", "A partly filled 5f shell has several states in r²SCAN, and a calculation can end in one that is up to 0.1 eV per atom above the lowest, with another gap and another ranking of the magnetic orders.", "The moments on protactinium are the spins alone, without the orbital moment, which opposes the spin and is usually as large or larger. The real moments on protactinium, and their order, may be quite different, or they may vanish.", "Protactinium has no stable isotope, so this crystal is radioactive.", "Its gap is called direct or indirect in the zone of the magnetic cell, which is twice as large as the crystal's primitive cell and folds its bands. r²SCAN puts the filled 5f levels of protactinium too high and the empty ones too low, so the real gap may be much wider than r²SCAN's.", "Its band edges weren't searched for again with spin–orbit coupling, so its gap with that may be too wide. Its two gaps alone don't show whether spin–orbit coupling has inverted the bands.", "With spin–orbit coupling a gap in r²SCAN+rVV10 is usually too narrow, unless the bands are inverted, so it needn't be nearer the real one than the gap without.", "r²SCAN+rVV10 can choose the wrong magnetic order, or give one to a crystal that really has none."], "structure": {"cell": {"a": 7.941, "c": 23.009}, "sites": [["Tl", "9d", 0.5, 0, 0.5], ["Sc", "9e", 0.5, 0, 0], ["Pa", "3a", 0, 0, 0], ["Se", "6c", 0, 0, 0.2686], ["Se", "18h", 0.1595, 0.8405, 0.5994]], "relaxed_in": "r²SCAN+rVV10", "before_relaxation": {"source": "a calculated one from the Alexandria database", "space_group": "R-3m", "cell": {"a": 7.967, "c": 23.497}, "sites": [["Tl", "9d", 0.5, 0, 0.5], ["Sc", "9e", 0.5, 0, 0], ["Pa", "3a", 0, 0, 0], ["Se", "6c", 0, 0, 0.2693], ["Se", "18h", 0.1617, 0.8383, 0.6005]]}}, "values": {"formation_energy_eV_per_atom": -1.472, "energy_above_hull_meV_per_atom": 21, "cohesive_energy_eV_per_atom": 4.68, "band_gap_eV": 0.48, "gap_is_direct": false, "least_direct_gap_eV": 0.52, "density_g_per_cm3": 6.39, "volume_Å3_per_atom": 27.92, "magnetic_order": "antiferromagnetic", "kind_of_order_is_decided_in_this_method": true, "net_moment_μB_per_formula_unit": 0.0, "formation_energy_with_spin_orbit_eV_per_atom": -1.442, "band_gap_with_spin_orbit_eV": 0.29, "dimensions_of_bonding": 3, "is_polar": false, "nearest_neighbours_Å": {"Sc–Se": 2.73, "Pa–Se": 2.85, "Tl–Se": 3.27}, "neighbours": {"Tl": "6 Se (4 at 3.27 and 2 at 3.28 Å) [TlSe₆ octahedron, angles 75 to 105°]", "Sc": "6 Se at 2.73 Å [ScSe₆ octahedron, angles 87 to 93°]", "Pa": "6 Se at 2.85 Å [PaSe₆ octahedron, angles 87 to 93°]", "Se1": "3 Sc at 2.73 Å and 3 Tl at 3.28 Å", "Se2": "2 Sc at 2.73 Å, 1 Pa at 2.85 Å and 2 Tl at 3.27 Å"}, "shortest_distances_of_other_pairs_Å": {"Tl–Tl": 3.97, "Sc–Sc": 3.97, "Sc–Pa": 3.97}, "lowest_mixture_of_other_formulas": [{"formula": "TlScSe2", "space_group": "R-3m", "share_of_atoms": 0.8, "formation_energy_eV_per_atom": -1.457, "structure_is_from": "the Materials Project"}, {"formula": "PaSe2", "space_group": "Pnma", "share_of_atoms": 0.2, "formation_energy_eV_per_atom": -1.637, "structure_is_by_analogy": true}], "energy_above_that_mixture_meV_per_atom": 21}, "notes_on_the_results": {"notes": ["Through its 6 Se, Tl shares edges with 4 Tl, 4 Sc and 2 Pa, and corners with 6 Sc. Through its 6 Se, Sc shares edges with 4 Tl, 4 Sc and 2 Pa, and corners with 6 Tl. Through its 6 Se, Pa shares edges with 6 Tl and 6 Sc.", "The formation energy is relative to hcp Tl, hcp Sc (ferromagnetic in r²SCAN+rVV10, unlike the real metal; the moments lower that metal by about 40 meV per Sc atom), tetragonal Pa and trigonal Se.", "The spins lie 7.9 Å or more apart and hardly couple, so they would be paramagnetic at all but the lowest temperatures."]}, "run_times": {"relaxation_and_ground_state": ["The learned potential PET-MAD, first guess at the structure, which DFT may not use (15 atoms): 13 s on 4 vCPUs (AMD EPYC).", "r²SCAN+rVV10 single point, 2 runs (15 atoms): 15 s (4×4×4 k-mesh, light settings) and 36 s (25 k-points, spin-polarised) on 4 vCPUs (Intel Xeon).", "r²SCAN+rVV10 relaxation, 4 runs (spin-polarised): from 89 s (15 atoms, 128 k-points, 2 steps) to 3.9 min (30 atoms, 64 k-points, 2 steps) on 16 vCPUs, summing to 10 min.", "r²SCAN+rVV10 single point, 5 runs (spin-polarised): from 12 s (15 atoms, 4×4×4 k-mesh, light settings) to 2.0 min (30 atoms, 32 k-points, light settings) on 16 vCPUs, summing to 5.5 min.", "r²SCAN+rVV10 single point with band energies, 4 runs (30 atoms, spin-polarised): from 3.9 min (18 k-points, bands at 12 k-points) to 6.3 min (64 k-points, bands at 42 k-points) on 16 vCPUs, summing to 20 min.", "r²SCAN+rVV10+SOC single point with band energies (30 atoms, 18 k-points, bands at 12 k-points): 2.0 min on 16 vCPUs (Intel Xeon).", "Together these used 10 vCPU-hours."]}}